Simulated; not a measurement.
{"series": "XPS lines: Interstitial O inside the electrode, for orthorhombic Hf₀.₅Zr₀.₅O₂ between electrodes, by the electrode", "what_changes": "the electrode. The atom with the hole differs too, as each member says", "about": "These values are gathered from the members' own records, and the series may have further members that aren't given here. A pair of members is compared in the methods that have both. The methods disagree on it if two put it in opposite orders, each by more than any stated margin, and it's otherwise too close to tell if one is within that margin. Signs are counted likewise. A percentage is null where the mean size is within the margin. Agreement between methods doesn't show that they're right.", "quantities": [{"quantity": "the change that the defect makes in an atom's N 1s binding energy, in eV", "methods_and_checks": ["XPS binding energies by ΔSCF in VASP 6.6.1, with plane waves to 420 eV and PAW potentials, in the meta-GGA r²SCAN, the meta-GGA LAK and the GGA PBEsol, each self-consistent. A binding energy is the total energy with one core electron taken from one atom, less the ground state's, with the atoms held. The valence electrons relax about the hole. The hole is spherical and has no spin, and the other core electrons are frozen, so there are no multiplets, spin–orbit splittings, satellites or widths. The structures were relaxed beforehand in our DFT code's r²SCAN. The runs have the one k-point (¼, ¼, 0), 0.2 eV of Gaussian smearing and no spin. The electron goes to the Fermi level, so the cell stays neutral. The hole's periodic images are removed by this study's own model of a Gaussian charge between grounded plates, with the oxide's calculated optical permittivity. The metal's electrons screen the hole, partly on its own atom, whose gain is counted in the bands within about 1 eV of the Fermi level. Holes are made only in the metal and within about 5.5 Å of it, since in so small a cell a further one and its images can pull the oxide's conduction band down to the Fermi level. The defect has the lowest form that a search found near its site, from starts that were built by rule or proposed by learned potentials. It's named as it was built, and its bonds show what it became. Only a few of the added and near atoms have a hole. Most near ones were picked for a bond to an added atom or for the largest change of their potential in our DFT code, so they aren't typical. The Fermi level sets its charge. Its own images are removed by that model too, with the static permittivity and a charge that is fitted to the far atoms' levels. Each binding energy is calculated as a difference from the same line in a gas, and put on an absolute scale by the measured N 1s at 405.56 eV in NH₃ (as given in Huang, J. Chem. Theory Comput., 20, 7990, 2024). A shift uses no measured value. Against measurements, this study's HSE06 values (r²SCAN's at metals) were off on average by 0.32 eV (28.4%) in 55 shifts of atoms at interfaces or defects (with the right sign in 50 of the 51 of 0.3 eV or more), 0.33 eV (12.1%) in 16 shifts between layers (with the right sign in 16 of the 16 of 0.3 eV or more) and 0.42 eV (42% of a typical shift of 1 eV) in 38 lines counted from another element's or from a metal's Fermi level. Our marks are 25% with nine right signs in ten for each of the first two groups, and 0.5 eV for the third. By those, the first misses. Without GeO₂'s values, whose miss led us to change Ge's PAW file, the first group was 0.29 eV (26.6%) off, and the first misses. 49 more measured values have no calculated one. A measured peak's assignment to a bonding is itself often inferred, and some were measured on another shell, as Ga's and Ge's 3d. As a test of the frozen core, HSE06's shifts between gas molecules were set against all-electron ΔSCF in PySCF: N 1s was, on average over 5 shifts, 0.07 eV (2%) off. Each value is one atom's, in one small model, and atoms of one bonding differ by a few tenths of an eV in a glass. The core is frozen but for the hole."], "members": [{"member": "TiN(111) with 5.6 more O per nm²: interstitial O, 2.6 Å into the electrode from the electrode's outer plane at interface 1: N115, 2.2 Å from the defect's centre, with bonds to four Ti", "r²SCAN": -1.35, "LAK": -1.4, "PBEsol": -1.28}, {"member": "TiN(111): interstitial O, 2.6 Å into the electrode from the electrode's outer plane at interface 1: N103, 2.2 Å from the defect's centre, with bonds to four Ti", "r²SCAN": -1.15, "LAK": -1.23, "PBEsol": -1.08}], "agreement": {"margin": 0.1, "all methods": {"on_each_member's_sign": {"agree": 2, "disagree": 0}, "on_each_pair's_order": {"agree": 1, "disagree": 0}}, "LAK against r²SCAN": {"on_each_member's_sign": {"agree": 2, "disagree": 0}, "on_each_pair's_order": {"agree": 1, "disagree": 0}, "mean_difference": -0.065, "mean_absolute_difference_as_percent_of_the_mean_size": 5.2, "mean_absolute_difference_in_changes_between_members_as_percent_of_their_mean_size": 15.0}, "PBEsol against r²SCAN": {"on_each_member's_sign": {"agree": 2, "disagree": 0}, "on_each_pair's_order": {"agree": 1, "disagree": 0}, "mean_difference": 0.07, "mean_absolute_difference_as_percent_of_the_mean_size": 5.6, "mean_absolute_difference_in_changes_between_members_as_percent_of_their_mean_size": 0.0}}}, {"quantity": "the added atom's O 1s binding energy from the Fermi level, in eV", "methods_and_checks": ["XPS binding energies by ΔSCF in VASP 6.6.1, with plane waves to 420 eV and PAW potentials, in the meta-GGA r²SCAN, the meta-GGA LAK and the GGA PBEsol, each self-consistent. A binding energy is the total energy with one core electron taken from one atom, less the ground state's, with the atoms held. The valence electrons relax about the hole. The hole is spherical and has no spin, and the other core electrons are frozen, so there are no multiplets, spin–orbit splittings, satellites or widths. The structures were relaxed beforehand in our DFT code's r²SCAN. The runs have the one k-point (¼, ¼, 0), 0.2 eV of Gaussian smearing and no spin. The electron goes to the Fermi level, so the cell stays neutral. The hole's periodic images are removed by this study's own model of a Gaussian charge between grounded plates, with the oxide's calculated optical permittivity. The metal's electrons screen the hole, partly on its own atom, whose gain is counted in the bands within about 1 eV of the Fermi level. Holes are made only in the metal and within about 5.5 Å of it, since in so small a cell a further one and its images can pull the oxide's conduction band down to the Fermi level. The defect has the lowest form that a search found near its site, from starts that were built by rule or proposed by learned potentials. It's named as it was built, and its bonds show what it became. Only a few of the added and near atoms have a hole. Most near ones were picked for a bond to an added atom or for the largest change of their potential in our DFT code, so they aren't typical. The Fermi level sets its charge. Its own images are removed by that model too, with the static permittivity and a charge that is fitted to the far atoms' levels. Each binding energy is calculated as a difference from the same line in a gas, and put on an absolute scale by the measured O 1s at 539.9 eV in H₂O (as given in Huang, J. Chem. Theory Comput., 20, 7990, 2024). A shift uses no measured value. Against measurements, this study's HSE06 values (r²SCAN's at metals) were off on average by 0.32 eV (28.4%) in 55 shifts of atoms at interfaces or defects (with the right sign in 50 of the 51 of 0.3 eV or more), 0.33 eV (12.1%) in 16 shifts between layers (with the right sign in 16 of the 16 of 0.3 eV or more) and 0.42 eV (42% of a typical shift of 1 eV) in 38 lines counted from another element's or from a metal's Fermi level. Our marks are 25% with nine right signs in ten for each of the first two groups, and 0.5 eV for the third. By those, the first misses. Without GeO₂'s values, whose miss led us to change Ge's PAW file, the first group was 0.29 eV (26.6%) off, and the first misses. 49 more measured values have no calculated one. A measured peak's assignment to a bonding is itself often inferred, and some were measured on another shell, as Ga's and Ge's 3d. Of the shifts in the first two groups, O's 12 were 0.50 eV (32.1%) off. As a test of the frozen core, HSE06's shifts between gas molecules were set against all-electron ΔSCF in PySCF: O 1s was, on average over 15 shifts, 0.02 eV (1%) off. Each value is one atom's, in one small model, and atoms of one bonding differ by a few tenths of an eV in a glass. The core is frozen but for the hole."], "members": [{"member": "TiN(111) with 5.6 more O per nm²: interstitial O, 2.6 Å into the electrode from the electrode's outer plane at interface 1: O375, added, with bonds to four Ti", "r²SCAN": 530.21, "LAK": 530.06, "PBEsol": 530.44}, {"member": "TiN(111): interstitial O, 2.6 Å into the electrode from the electrode's outer plane at interface 1: O357, added, with bonds to four Ti", "r²SCAN": 530.32, "LAK": 530.16, "PBEsol": 530.54}, {"member": "W(001) with 6.0 more O per nm²: interstitial O, 3.0 Å into the electrode from the electrode's outer plane at interface 1: O275, added, with bonds to six W", "r²SCAN": 532.38, "LAK": 532.2, "PBEsol": 532.65}], "agreement": {"margin": 0.1, "all methods": {"on_each_member's_sign": {"agree": 3, "disagree": 0}, "on_each_pair's_order": {"agree": 2, "disagree": 0, "too_close_to_tell": 1}}, "LAK against r²SCAN": {"on_each_member's_sign": {"agree": 3, "disagree": 0}, "on_each_pair's_order": {"agree": 2, "disagree": 0, "too_close_to_tell": 1}, "mean_difference": -0.163, "mean_absolute_difference_as_percent_of_the_mean_size": 0.0, "mean_absolute_difference_in_changes_between_members_as_percent_of_their_mean_size": 1.4}, "PBEsol against r²SCAN": {"on_each_member's_sign": {"agree": 3, "disagree": 0}, "on_each_pair's_order": {"agree": 2, "disagree": 0, "too_close_to_tell": 1}, "mean_difference": 0.24, "mean_absolute_difference_as_percent_of_the_mean_size": 0.0, "mean_absolute_difference_in_changes_between_members_as_percent_of_their_mean_size": 2.3}}}, {"quantity": "the change that the defect makes in an atom's Ti 2p binding energy, in eV", "methods_and_checks": ["XPS binding energies by ΔSCF in VASP 6.6.1, with plane waves to 420 eV and PAW potentials, in the meta-GGA r²SCAN, the meta-GGA LAK and the GGA PBEsol, each self-consistent. A binding energy is the total energy with one core electron taken from one atom, less the ground state's, with the atoms held. The valence electrons relax about the hole. The hole is spherical and has no spin, and the other core electrons are frozen, so there are no multiplets, spin–orbit splittings, satellites or widths. The structures were relaxed beforehand in our DFT code's r²SCAN. The runs have the one k-point (¼, ¼, 0), 0.2 eV of Gaussian smearing and no spin. The electron goes to the Fermi level, so the cell stays neutral. The hole's periodic images are removed by this study's own model of a Gaussian charge between grounded plates, with the oxide's calculated optical permittivity. The metal's electrons screen the hole, partly on its own atom, whose gain is counted in the bands within about 1 eV of the Fermi level. Holes are made only in the metal and within about 5.5 Å of it, since in so small a cell a further one and its images can pull the oxide's conduction band down to the Fermi level. The defect has the lowest form that a search found near its site, from starts that were built by rule or proposed by learned potentials. It's named as it was built, and its bonds show what it became. Only a few of the added and near atoms have a hole. Most near ones were picked for a bond to an added atom or for the largest change of their potential in our DFT code, so they aren't typical. The Fermi level sets its charge. Its own images are removed by that model too, with the static permittivity and a charge that is fitted to the far atoms' levels. Each binding energy is calculated as a difference from the same line in a gas, and put on an absolute scale by the measured Ti 2p₃/₂ at 465.4 eV in TiCl₄ (as given in Kahk, Faraday Discuss., 236, 364, 2022). A shift uses no measured value. Against measurements, this study's HSE06 values (r²SCAN's at metals) were off on average by 0.32 eV (28.4%) in 55 shifts of atoms at interfaces or defects (with the right sign in 50 of the 51 of 0.3 eV or more), 0.33 eV (12.1%) in 16 shifts between layers (with the right sign in 16 of the 16 of 0.3 eV or more) and 0.42 eV (42% of a typical shift of 1 eV) in 38 lines counted from another element's or from a metal's Fermi level. Our marks are 25% with nine right signs in ten for each of the first two groups, and 0.5 eV for the third. By those, the first misses. Without GeO₂'s values, whose miss led us to change Ge's PAW file, the first group was 0.29 eV (26.6%) off, and the first misses. 49 more measured values have no calculated one. A measured peak's assignment to a bonding is itself often inferred, and some were measured on another shell, as Ga's and Ge's 3d. As a test of the frozen core, HSE06's shifts between gas molecules were set against all-electron ΔSCF in PySCF: Ti 2p was, in one shift, 0.29 eV (7%) too large. Each value is one atom's, in one small model, and atoms of one bonding differ by a few tenths of an eV in a glass. The core is frozen but for the hole."], "members": [{"member": "TiN(111) with 5.6 more O per nm²: interstitial O, 2.6 Å into the electrode from the electrode's outer plane at interface 1: Ti55, bonded to the added O, with bonds to six N and one O", "r²SCAN": 0.36, "LAK": 0.35, "PBEsol": 0.37}, {"member": "TiN(111): interstitial O, 2.6 Å into the electrode from the electrode's outer plane at interface 1: Ti43, bonded to the added O, with bonds to six N and one O", "r²SCAN": 0.33, "LAK": 0.31, "PBEsol": 0.33}], "agreement": {"margin": 0.1, "all methods": {"on_each_member's_sign": {"agree": 2, "disagree": 0}, "on_each_pair's_order": {"agree": 0, "disagree": 0, "too_close_to_tell": 1}}, "LAK against r²SCAN": {"on_each_member's_sign": {"agree": 2, "disagree": 0}, "on_each_pair's_order": {"agree": 0, "disagree": 0, "too_close_to_tell": 1}, "mean_difference": -0.015, "mean_absolute_difference_as_percent_of_the_mean_size": 4.3, "mean_absolute_difference_in_changes_between_members_as_percent_of_their_mean_size": null}, "PBEsol against r²SCAN": {"on_each_member's_sign": {"agree": 2, "disagree": 0}, "on_each_pair's_order": {"agree": 0, "disagree": 0, "too_close_to_tell": 1}, "mean_difference": 0.005, "mean_absolute_difference_as_percent_of_the_mean_size": 1.4, "mean_absolute_difference_in_changes_between_members_as_percent_of_their_mean_size": null}}}]}